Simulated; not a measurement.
{"material": "amorphous SiO₂/largely crystalline HfO₂ with an oxide layer of 75% Sr and 25% Ta", "family": "dipole layers between amorphous silica and largely crystalline hafnia", "design": {"dopant": "Sr", "codopant": "Ta", "share": 25}, "added_cations_1e14_per_cm2": {"Sr": 5.44, "Ta": 1.81}, "method": "Learned potentials made this structure. NEP89 quenched the two films, and PET-MAD relaxed them, and then, with every mass set to 25 u, melted the middle of the stack at 5000 K, held it at 3200 K for 4.5 ps, cooled it to 1400 K in 9 ps and then to 100 K, and relaxed it. r²SCAN at 500 eV (PAW, Γ point, dipole correction) then relaxed it for up to 12 steps, towards 0.12 eV/Å. Atoms tagged 0 stayed where the potentials put them, and those tagged 2 moved as one body. The undoped stacks' and crystalline oxides' values were calculated beforehand in the DFT code, with the same PAW files. A threshold shift is the vacuum step of a blank, which is the same stack with a layer of HfO₂, less this stack's.", "check_against_measurements": "This method missed its check: for six elements, differences between mean shifts were 0.32 V off, where 0.25 was allowed and predicting no change gives 0.44. That supports a large change's direction, and not its size. The other quantities are unchecked. Measured with Sr alone, in other stacks: the most negative of five caps of unknown dose (Kirsch et al., Applied Physics Letters, 2008), whose shifts were 0.25 to 0.6 V in size (Sivasubramani et al., VLSI Symposium 2007).", "limits": "There is no silicon channel, gate metal or fixed charge, and the layer was put at the interface by hand. The potentials have no explicit long-range electrostatics. PET-MAD's energies favour large dipoles more than r²SCAN's do, so it probably exaggerates differences between layers. The slab's free faces can set its gap. The melt's height is fixed by an assumed volume for each oxide, which the added thickness mostly repeats.", "note": "This is one small glass. Its step scatters from glass to glass by 0.6 to 1.2 V, depending on the layer, so only the mean of many is a prediction. A state's shares are as the DFT code divides it among the atoms, and another division would give other shares.", "zero_of_the_shifts": "The blank only adds HfO₂ to HfO₂, which should shift nothing, yet its vacuum step lies 0.26 ± 0.05 V from that of the stack with no layer, for an unknown cause. So the zero of these shifts is unsure by about that much, and those from the blank were mostly more negative than the measured ones.", "threshold_shift_of_all_cells_V": {"mean": -0.908, "standard_error": 0.078, "cells": 128, "mean_from_the_stack_with_no_layer": -0.643}, "r2SCAN": {"vacuum_step_hafnia_less_silica_eV": 1.469, "slab_gap_eV": 2.3, "highest_filled_state_shares": {"O": 0.95, "Si": 0.0, "Hf": 0.04, "Sr": 0.0, "Ta": 0.0}, "lowest_empty_state_shares": {"O": 0.65, "Si": 0.29, "Hf": 0.0, "Sr": 0.06, "Ta": 0.0}, "threshold_shift_V": -3.294, "largest_force_left_eV_per_angstrom": 0.136, "dopants": {"Sr": {"effective_coordination_number": 4.42, "oxygen_bond_angstrom": 2.467, "share_of_its_oxygens_on_Si": 0.29, "share_of_its_oxygens_on_Hf": 0.58}, "Ta": {"effective_coordination_number": 4.58, "oxygen_bond_angstrom": 1.927, "share_of_its_oxygens_on_Si": 0.2, "share_of_its_oxygens_on_Hf": 0.5}}, "Si_O_Si_bridges": 44, "oxygens_on_one_Si": 8, "O_O_bonds": 0}, "structure_from_the_learned_potentials": {"cell_angstrom": [10.5, 10.5, 29.0], "elements": "O Si O O O O O O Si Si O O O Si O O O Si O O Si O O O Si Si O Si Si Si Si O O O O O O Si Si O Si O Si O O O O O Si Si O O O Si O O O Si O O Si O Si O O Si Si O O O O O Hf O O O Hf O O O O O O O O O Hf O Hf O O O O O O O Hf O O O O O Hf O Hf O O O Hf O Hf Hf Hf O O O Hf O Hf Hf O O O Hf Hf O Hf O Hf O O Hf O O O Hf O Hf Hf Hf O Hf O O O O O Sr Sr O Ta O O Sr O O Sr O O O Sr Sr Ta", "tags": "1100001100011111010100011011000110001000100101011100010010010101011010002121112222112222121221221112211112122222121211112112212221221111121221111111111111111111111", "positions_angstrom": [[2.547, 5.447, 13.169], [0.773, 1.4, 9.232], [7.84, 9.416, 5.564], [8.157, 5.403, 7.353], [1.144, 0.239, 5.811], [3.814, 4.537, 5.551], [8.039, 9.511, 9.963], [6.502, 0.889, 9.728], [5.002, 1.686, 6.086], [2.759, 5.348, 6.514], [5.724, 2.92, 5.34], [4.126, 0.957, 12.038], [5.599, 8.761, 10.122], [4.06, 0.312, 13.634], [8.704, 3.233, 11.749], [5.062, 7.124, 12.201], [7.448, 3.324, 8.862], [9.872, 3.807, 10.899], [1.737, 1.59, 7.933], [2.857, 1.113, 14.429], [8.158, 5.497, 5.726], [0.932, 2.723, 5.613], [3.029, 6.828, 5.932], [9.356, 4.866, 9.726], [0.096, 9.274, 13.483], [9.995, 9.21, 8.616], [10.084, 8.304, 9.979], [1.835, 4.142, 12.559], [6.322, 9.556, 6.13], [4.019, 7.942, 6.548], [8.679, 4.283, 8.404], [5.505, 6.01, 9.823], [6.778, 7.854, 18.181], [1.177, 5.092, 6.413], [6.14, 9.698, 7.748], [0.122, 8.522, 5.568], [1.299, 2.957, 13.551], [4.744, 5.787, 8.41], [5.435, 4.437, 5.795], [9.903, 0.354, 8.666], [5.929, 7.248, 10.895], [5.652, 0.36, 5.47], [0.051, 3.935, 6.19], [2.569, 7.776, 11.005], [9.838, 3.474, 7.585], [4.769, 2.629, 10.014], [8.956, 8.503, 7.604], [0.713, 0.272, 13.132], [1.278, 1.45, 14.145], [6.096, 2.313, 9.04], [4.578, 7.365, 7.984], [5.369, 8.294, 5.716], [9.338, 4.465, 5.237], [8.778, 8.423, 10.976], [8.583, 6.984, 5.326], [2.973, 9.179, 6.457], [0.581, 4.587, 11.638], [1.333, 9.26, 6.414], [5.412, 1.902, 7.631], [2.235, 1.082, 10.205], [9.041, 8.372, 5.982], [3.826, 9.214, 13.637], [1.845, 1.586, 6.313], [9.353, 8.926, 12.396], [5.596, 4.886, 7.357], [3.488, 2.01, 10.941], [6.592, 9.818, 9.341], [3.397, 1.702, 5.903], [7.578, 7.304, 11.104], [3.217, 5.222, 8.097], [0.969, 8.95, 7.971], [6.674, 5.241, 5.096], [6.46, 7.756, 23.478], [10.001, 9.364, 14.999], [10.416, 6.018, 23.851], [4.021, 6.044, 20.235], [8.021, 9.533, 18.622], [1.356, 9.44, 20.134], [2.358, 9.514, 23.898], [5.163, 9.505, 23.847], [2.676, 4.259, 22.074], [10.457, 4.27, 21.888], [4.246, 0.303, 17.93], [9.32, 2.517, 20.254], [2.359, 6.008, 23.892], [7.932, 0.76, 22.087], [6.458, 0.757, 23.474], [7.604, 9.51, 23.904], [0.222, 4.32, 19.664], [10.463, 0.761, 21.891], [7.903, 9.796, 16.532], [10.408, 2.521, 23.842], [2.682, 0.759, 22.083], [1.552, 7.75, 18.089], [5.213, 7.751, 21.889], [7.935, 7.764, 22.093], [2.748, 9.448, 18.625], [4.052, 4.461, 18.116], [9.366, 0.7, 18.262], [5.206, 4.256, 21.881], [2.352, 2.513, 23.893], [1.367, 4.746, 17.957], [5.33, 0.792, 19.733], [9.315, 9.495, 20.24], [3.018, 7.423, 12.763], [10.465, 7.775, 21.898], [9.224, 4.289, 18.198], [7.929, 4.265, 22.081], [3.797, 6.008, 22.364], [7.6, 2.51, 23.893], [9.047, 6.014, 22.377], [1.209, 4.262, 23.471], [2.771, 6.035, 18.61], [5.212, 0.752, 21.886], [4.023, 9.503, 20.235], [5.162, 6.001, 23.843], [5.422, 7.766, 19.753], [6.771, 0.871, 18.244], [0.193, 7.764, 19.799], [7.975, 6.088, 18.539], [5.157, 2.509, 23.84], [8.373, 0.963, 14.288], [4.092, 7.78, 18.146], [1.214, 7.764, 23.481], [1.209, 0.763, 23.476], [6.53, 9.535, 20.021], [3.798, 9.509, 22.37], [7.604, 6.007, 23.902], [9.042, 2.514, 22.368], [7.078, 3.82, 14.796], [10.414, 9.522, 23.862], [3.793, 2.51, 22.363], [4.077, 2.452, 20.123], [9.282, 6.037, 20.189], [6.565, 2.519, 20.103], [8.049, 2.476, 18.713], [9.976, 4.713, 15.111], [6.454, 4.258, 23.469], [0.299, 0.754, 19.73], [9.051, 9.514, 22.382], [2.683, 7.762, 22.086], [5.33, 4.17, 19.683], [1.219, 2.572, 19.674], [1.352, 6.053, 20.105], [8.095, 6.062, 16.497], [9.319, 7.785, 18.275], [0.472, 1.414, 15.545], [5.581, 9.142, 16.257], [3.151, 9.259, 9.537], [2.917, 3.343, 11.595], [8.474, 4.275, 15.954], [1.174, 8.078, 13.545], [0.093, 2.572, 10.019], [5.815, 2.317, 16.287], [6.751, 4.036, 18.056], [5.394, 0.719, 14.446], [7.017, 2.278, 12.889], [8.393, 2.333, 16.578], [6.486, 5.964, 19.888], [1.52, 0.407, 18.117], [10.402, 7.074, 16.039], [2.455, 2.543, 17.676], [9.157, 0.566, 15.82]]}, "structure_after_r2SCAN": {"cell_angstrom": [10.5, 10.5, 29.0], "elements": "O Si O O O O O O Si Si O O O Si O O O Si O O Si O O O Si Si O Si Si Si Si O O O O O O Si Si O Si O Si O O O O O Si Si O O O Si O O O Si O O Si O Si O O Si Si O O O O O Hf O O O Hf O O O O O O O O O Hf O Hf O O O O O O O Hf O O O O O Hf O Hf O O O Hf O Hf Hf Hf O O O Hf O Hf Hf O O O Hf Hf O Hf O Hf O O Hf O O O Hf O Hf Hf Hf O Hf O O O O O Sr Sr O Ta O O Sr O O Sr O O O Sr Sr Ta", "tags": "1100001100011111010100011011000110001000100101011100010010010101011010002121112222112222121221221112211112122222121211112112212221221111121221111111111111111111111", "positions_angstrom": [[2.528, 5.195, 13.19], [0.743, 1.408, 9.217], [7.84, 9.416, 5.564], [8.157, 5.403, 7.353], [1.144, 0.239, 5.811], [3.814, 4.537, 5.551], [8.021, 9.459, 9.948], [6.483, 0.871, 9.728], [5.002, 1.686, 6.086], [2.759, 5.348, 6.514], [5.724, 2.92, 5.34], [4.042, 1.053, 11.882], [5.585, 8.718, 10.143], [3.867, 0.198, 13.34], [8.58, 3.06, 11.619], [5.142, 6.984, 12.223], [7.448, 3.324, 8.862], [9.766, 3.753, 10.899], [1.737, 1.59, 7.933], [2.65, 0.832, 14.26], [8.158, 5.497, 5.726], [0.932, 2.723, 5.613], [3.029, 6.828, 5.932], [9.316, 4.862, 9.738], [0.122, 9.013, 13.237], [9.995, 9.21, 8.616], [10.09, 8.257, 9.932], [1.714, 4.01, 12.463], [6.322, 9.556, 6.13], [4.019, 7.942, 6.548], [8.679, 4.283, 8.404], [5.508, 5.947, 9.806], [6.262, 7.15, 17.615], [1.177, 5.092, 6.413], [6.14, 9.698, 7.748], [0.122, 8.522, 5.568], [1.261, 2.676, 13.268], [4.744, 5.787, 8.41], [5.435, 4.437, 5.795], [9.903, 0.354, 8.666], [5.925, 7.16, 10.871], [5.652, 0.36, 5.47], [0.051, 3.935, 6.19], [2.768, 7.162, 10.722], [9.838, 3.474, 7.585], [4.737, 2.654, 9.927], [8.956, 8.503, 7.604], [0.645, 0.02, 12.793], [1.076, 1.191, 13.885], [6.097, 2.317, 9.033], [4.578, 7.365, 7.984], [5.369, 8.294, 5.716], [9.338, 4.465, 5.237], [8.744, 8.28, 10.881], [8.583, 6.984, 5.326], [2.973, 9.179, 6.457], [0.404, 4.573, 11.709], [1.333, 9.26, 6.414], [5.412, 1.902, 7.631], [2.157, 1.056, 10.166], [9.041, 8.372, 5.982], [3.631, 9.15, 12.959], [1.845, 1.586, 6.313], [9.29, 8.612, 12.33], [5.596, 4.886, 7.357], [3.404, 2.074, 10.787], [6.562, 9.786, 9.348], [3.397, 1.702, 5.903], [7.568, 7.163, 10.94], [3.217, 5.222, 8.097], [0.969, 8.95, 7.971], [6.674, 5.241, 5.096], [5.877, 7.007, 22.896], [10.172, 9.014, 14.783], [9.833, 5.268, 23.27], [3.452, 5.231, 19.641], [7.523, 8.788, 18.081], [0.822, 8.66, 19.58], [1.775, 8.764, 23.317], [4.58, 8.756, 23.266], [2.094, 3.509, 21.493], [9.874, 3.52, 21.306], [3.659, -0.439, 17.442], [8.709, 1.818, 19.635], [1.776, 5.259, 23.311], [7.35, 0.01, 21.505], [5.876, 0.008, 22.893], [7.022, 8.761, 23.323], [-0.319, 3.53, 19.125], [9.881, 0.011, 21.309], [7.736, 9.019, 15.93], [9.826, 1.772, 23.26], [2.1, 0.009, 21.502], [0.983, 6.96, 17.502], [4.631, 7.001, 21.308], [7.352, 7.014, 21.512], [2.191, 8.665, 18.067], [3.612, 3.773, 17.428], [8.837, 0.033, 17.69], [4.623, 3.506, 21.3], [1.77, 1.764, 23.312], [0.906, 3.855, 17.501], [4.789, 0.047, 19.155], [8.777, 8.79, 19.664], [3.031, 7.102, 12.552], [9.882, 7.025, 21.317], [8.741, 3.576, 17.569], [7.346, 3.515, 21.5], [3.214, 5.258, 21.783], [7.017, 1.761, 23.311], [8.464, 5.264, 21.796], [0.626, 3.513, 22.89], [2.209, 5.272, 18.036], [4.629, 0.003, 21.305], [3.473, 8.75, 19.666], [4.579, 5.252, 23.262], [4.872, 7.052, 19.178], [6.266, 0.036, 17.619], [-0.335, 6.988, 19.262], [7.421, 5.369, 18.008], [4.575, 1.759, 23.259], [8.274, 0.219, 13.782], [3.521, 7.019, 17.622], [0.632, 7.014, 22.9], [0.627, 0.013, 22.894], [5.993, 8.806, 19.454], [3.216, 8.76, 21.788], [7.022, 5.257, 23.321], [8.46, 1.764, 21.786], [6.857, 3.409, 14.244], [9.832, 8.772, 23.28], [3.21, 1.76, 21.782], [3.513, 1.74, 19.509], [8.724, 5.268, 19.613], [5.989, 1.771, 19.433], [7.475, 1.74, 18.064], [9.756, 4.292, 14.638], [5.872, 3.508, 22.888], [-0.249, -0.016, 19.191], [8.468, 8.764, 21.8], [2.1, 7.012, 21.505], [4.776, 3.46, 19.13], [0.66, 1.767, 19.217], [0.799, 5.3, 19.541], [7.674, 5.39, 15.965], [8.788, 7.058, 17.764], [0.146, 1.142, 15.178], [5.272, 9.108, 15.825], [3.052, 9.173, 9.883], [2.751, 3.416, 11.311], [8.289, 3.684, 15.456], [1.212, 7.853, 13.067], [0.086, 2.599, 9.985], [4.978, 2.821, 15.557], [6.258, 3.414, 17.518], [5.172, 0.546, 14.196], [6.972, 1.716, 12.59], [7.977, 1.698, 15.957], [5.925, 5.257, 19.336], [0.919, -0.398, 17.544], [9.795, 6.68, 15.571], [2.032, 1.697, 17.301], [8.888, -0.013, 15.447]]}, "run_times": ["melt and quench of 2 cells with the learned potential PET-MAD, 64 runs (163 atoms): 2,571 to 5,003 s each on 4 vCPUs (AMD EPYC, Intel Xeon).", "r²SCAN relaxation, 128 runs (163 atoms): 130 to 856 s each on 16 vCPUs (AMD EPYC, Intel Xeon).", "HSE06 single point, 4 runs (163 atoms): 419 to 709 s each on 16 vCPUs (AMD EPYC, Intel Xeon)."]}